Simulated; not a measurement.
{"formula": "CuAg8In2", "space_group": "C2/m", "property": "orbital make-up of the electronic states", "method": {"name": "r²SCAN, with Löwdin's projections of the states", "program": "our DFT code", "known_error": "In our tests on 61 crystals, our DFT code and VASP agreed within 0.05 eV on a centre and 1 point on a share nine times in ten, but another choice of orbitals often changes a share by 10 to 60% of itself, and typically moves a centre by 0.1 eV, or by 0.3 for an early metal's d and 0.7 for a metal's p."}, "notes": ["Our DFT code projects the states on free atoms' orbitals, made orthogonal by Löwdin's method, and our own script averages over energy, so counts and shares are approximate.", "A shell's centre is the mean energy of the middle 80% of its filled states, over all its element's atoms, and its marks are the means around their 10% and 90% points. Its count includes its share of the bonds, so a formally empty shell has one too.", "Energies are from the Fermi level, and states are counted down to −12 eV, or −17 for In 5s and In 5p. A shell may have gaps between its marks, so its centre is a mean and needn't be a level. Weight in a distant band can pull a mark far out, and the centre too.", "Densities of states are of both spins, and are converged to about 5%, except beside narrow peaks and in dips. Those at the Fermi level are averaged over about 0.1 eV, so beside a steep edge they take in its tail.", "These states are calculated without spin–orbit coupling, which would split In 5p."], "caution": "Some of these results are doubtful; see the notes after them.", "structure": {"cell": {"a": 14.755, "b": 4.174, "c": 6.603, "beta": 107.1}, "sites": [["Cu", "2a", 0, 0, 0], ["Ag", "4i", 0.0872, 0, 0.4403], ["Ag", "4i", 0.1738, 0, 0.912], ["Ag", "4i", 0.3691, 0, 0.8261], ["Ag", "4i", 0.4577, 0, 0.2687], ["In", "4i", 0.2774, 0, 0.3509]], "relaxed_in": "r²SCAN", "starting_structure": "a calculated one from the Alexandria database"}, "values": {"filled_shells": {"Cu 3d": {"electrons_per_atom": 9.8, "centre_eV": -2.32, "lower_mark_eV": -3.4, "upper_mark_eV": -1.9}, "Ag 4d": {"electrons_per_atom": 9.8, "centre_eV": -5.01, "lower_mark_eV": -6.2, "upper_mark_eV": -3.7}, "In 5s": {"electrons_per_atom": 1.4, "centre_eV": -5.83, "lower_mark_eV": -8.8, "upper_mark_eV": -1.1}, "In 5p": {"electrons_per_atom": 2.5, "centre_eV": -3.46, "lower_mark_eV": -7.0, "upper_mark_eV": -0.5}}, "states_at_the_fermi_level_per_eV_per_atom": 0.27, "mean_states_per_eV_per_atom_in_ranges_from_the_fermi_level": {"−1.5 to 0 eV": 0.29, "−0.3 to 0 eV": 0.27, "0 to 0.3 eV": 0.25, "0 to 1.5 eV": 0.25}, "shares_at_the_fermi_level_percent": {"In 5p": 33, "Ag 4d": 12, "In 5s": 7, "Cu 3d": 3, "the rest": 45}, "states_at_the_fermi_level_per_eV_per_atom_of_its_element": {"Cu 3d": 0.084, "Ag 4d": 0.044, "In 5s": 0.11, "In 5p": 0.5}}, "ground_state": {"method": "r²SCAN", "program": "our DFT code", "energy_above_hull_meV_per_atom": 56, "magnetic_order": "none"}, "notes_on_the_results": {"notes": ["Within 1.5 eV of the Fermi level the density of states, per eV and atom and averaged over about 0.1 eV, is highest (0.33) at the lower end of that range. Within 1.5 eV of the Fermi level it is lowest (0.24) at +1.35 eV.", "The rest of the states lies in shells that aren't named, such as most elements' outer s, or in no orbital, as between the atoms. At the Fermi level it is so large that the named shells are a poor description. Most metals' empty p shells aren't projected on, so their neighbours' counts and shares take in part of that weight."]}, "run_times": {"this_property": ["Our DFT code, r²SCAN single point with density of states (11 atoms, 486 k-points, 2,816-point k-mesh for the density of states): 59 s on 16 vCPUs (AMD EPYC)."]}}